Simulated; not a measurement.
{"formula": "AgCo(SO4)2", "space_group": "P-1", "property": "band gap", "method": {"name": "HSE06, without phonons or spin–orbit coupling", "program": "dft", "known_error": "In our tests on 44 magnetic insulators of 3d metals, HSE06 missed the measured gap, mostly an edge of absorption, by 0.7 eV on average, and was usually too wide."}, "notes": ["Whether the gap is direct is judged in the zone of the magnetic cell, which is twice as large as the crystal's primitive cell and folds its bands.", "The remaining notes are on the crystal's structure and ground state.", "The crystal's structure is within 0.1 Å of space group R-3.", "r²SCAN+U can choose the wrong magnetic order, or give one to a crystal that really has none.", "With a U, an order of the d orbitals can distort a crystal far more than it really does."], "caution": "The crystal's structure or ground state is in some doubt; see the notes after the results.", "structure": {"cell": {"a": 4.674, "b": 4.717, "c": 7.769, "alpha": 90.38, "beta": 107.23, "gamma": 119.66}, "sites": [["Ag", "1a", 0, 0, 0], ["Co", "1g", 0, 0.5, 0.5], ["S", "2i", 0.4884, 0.2404, 0.7324], ["O", "2i", 0.1567, 0.2408, 0.6627], ["O", "2i", 0.2464, 0.4955, 0.3357], ["O", "2i", 0.3793, 0.6929, 0.068], ["O", "2i", 0.4261, 0.9133, 0.663]], "relaxed_in": "r²SCAN+U (U = 2.3 eV on Co)", "starting_structure": "a calculated one from the Alexandria database"}, "values": {"band_gap_eV": 2.13, "gap_type": "direct", "least_direct_gap_eV": 2.13, "sizes_of_the_largest_moments_within_atomic_spheres_μB": {"Co": 3.16}}, "ground_state": {"method": "r²SCAN+U", "program": "dft", "energy_above_hull_meV_per_atom": 46, "band_gap_eV": 0.84, "magnetic_order": "antiferromagnetic", "kind_of_order_is_decided_in_this_method": false}, "notes_on_the_results": {"notes": ["The remaining notes are on the crystal's structure and ground state.", "The crystal's relaxation began in space group R-3 with 12 atoms in the primitive cell, and didn't keep that symmetry.", "Another structure of this formula, one built by analogy with a form of AgRhS₂O₈, in space group C2/m, lies 43 meV per atom below the crystal."]}, "run_times": {"this_property": ["HSE06 single point with band energies (24 atoms, 30 k-points, bands at 8 k-points, spin-polarised): 2.0 min on 16 vCPUs (AMD EPYC)."]}}